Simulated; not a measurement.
{"material": "TaRu on 3C-SiC(110)", "family": "contacts to silicon carbide", "design": {"semiconductor": "3C-SiC", "face": "(110)", "contact": "TaRu"}, "name": "TaRu on 3C-SiC(110)", "semiconductor": "3C-SiC", "semiconductor_face": "(110)", "contact": "TaRu", "contact_structure": "relaxed from COD 1523017", "contact_space_group": "P4/mmm", "spin": "none, so any magnetic order is left out", "terminating_element": null, "segregated_element": null, "method": "Periodic cells of alternating semiconductor and contact, each with two interfaces and its own orientation of the contact, which takes the strain. The learned potential PET-MAD chose each cell's endings and arrangement. Our DFT code then relaxed all but the semiconductor's middle in r²SCAN (PAW, 480 eV). A barrier joins r²SCAN's Fermi level to the bulk's HSE06 band edges through the electrostatic potential in that middle, with spin–orbit coupling in the valence edge. It and the interface energy are means of the cell's two interfaces. The interface energy is against the bulk semiconductor and the strained contact, whose strain energy is the learned potential's, at the chemical potentials given, which are in the middle of any range that is left free, and against the pure element for any added atoms. That with no reservoir has each cell at the potentials that favour it least, of those that the two crystals allow. A relaxation has settled once its forces are under 0.12 eV/Å and the next step promises under 0.03 eV, or once they are under 0.35 eV/Å and two steps have gained under 0.03 eV.", "check_against_measurements": {"summary": "This method failed its comparison with measurements on such contacts. Against 8 published barriers of cleanly laid or reacted contacts on bare 6H-SiC, it was 0.39 eV off (root mean square), and 0.18 eV too high on average. Seven more, on oxygen-covered 3C-SiC, were 0.71 eV too low. Over all 15, the difference between two contacts was 0.51 eV off, which is worse than the 0.41 eV of predicting none, and had the right sign in only 12 of 23 pairs that differ by 0.2 eV or more. Most compounds, and interface energies, are unchecked. The calculated gaps are 0.11 to 0.14 eV under the measured ones in Hara's thesis (Kyoto University). So these values are this method's, and aren't known to be a real contact's.", "properties": {}}, "notes": ["with one cell, the barrier is that of the arrangement found, and another search could give a different one", "every interface is clean and at 0 K; the search lets the outer 3 to 4 Å of each crystal mix, which for a reactive metal can take up most or all of the contact, as that may be only 11 Å thick", "the search is short and can miss the lowest arrangement, and the barriers have no image lowering or band bending", "the k-mesh is shifted to leave out the zone's centre, so states at a band's very edge aren't sampled; a negative barrier means that the Fermi level lies in the band, and its size is rough", "VASP supplied the band edges' small steps from the k-mesh to the true extrema, and the spin–orbit shift"], "caution": "Some of these results are doubtful; see the notes after them.", "electron_barrier_eV": 0.98, "hole_barrier_eV": 1.24, "hse06_band_gap_eV": 2.22, "interface_energy_J_per_m2": 0.46, "interface_energy_with_no_reservoir_J_per_m2": 0.46, "values_are": "means over the cells", "cells_without_a_result": 0, "barrier_standard_error_eV": 0.27, "barrier_standard_error_is": "from the 0.27 eV by which such a contact's cells usually scatter", "chemical_potentials_against_the_elements_eV": {"Si": -0.36, "C": -0.36, "Ta": -0.35, "Ru": -0.35}, "cells": [{"contact_face": "(101)", "contact_strains_percent": [1.1, -4.4], "area_angstrom2": 26.8, "formula": "C24Ru12Si24Ta12", "electron_barrier_eV": 0.98, "hole_barrier_eV": 1.24, "interface_energy_J_per_m2": 0.46, "k_mesh": [6, 6, 1], "largest_force_eV_per_angstrom": 0.144, "relaxation_settled": true, "thickest_mixed_layer_angstrom": 0.0, "contact_atoms": 24, "contact_atoms_over_3.6_angstrom_from_the_semiconductors": 16, "structure_from_the_learned_potential": {"lattice_angstrom": [[3.079, 4.354, 0.0], [-3.079, 4.354, 0.0], [1.537, 0.016, 32.858]], "species": ["Ta", "Ta", "Ru", "Ru", "Ru", "Ru", "Ta", "Ta", "Si", "Si", "C", "C", "C", "C", "Si", "Si", "Si", "C", "Si", "C", "Si", "C", "Si", "C", "Si", "C", "Si", "C", "Si", "C", "Si", "C", "Si", "C", "Si", "C", "Si", "C", "Si", "C", "Si", "C", "Si", "C", "Si", "C", "Si", "C", "Si", "Si", "C", "C", "C", "C", "Si", "Si", "Ta", "Ta", "Ru", "Ru", "Ru", "Ru", "Ta", "Ta", "Ru", "Ru", "Ta", "Ta", "Ru", "Ru", "Ta", "Ta"], "cartesian_positions_angstrom": [[0.006, 1.424, -12.976], [0.006, 5.778, -12.976], [-1.535, 3.589, -13.007], [1.544, 3.589, -13.007], [1.544, 5.741, -10.89], [-1.534, 5.741, -10.89], [0.006, 3.618, -10.427], [0.006, 7.972, -10.427], [1.542, 6.5, -8.509], [-1.537, 6.5, -8.508], [0.003, 3.249, -8.39], [0.002, 7.603, -8.391], [1.54, 5.424, -6.94], [-1.539, 5.424, -6.939], [0.001, 4.349, -6.926], [0.001, -0.005, -6.926], [-1.538, 6.532, -5.394], [0.001, 7.619, -5.38], [-1.538, 2.178, -5.394], [0.001, 3.265, -5.381], [-3.079, 4.354, -3.848], [-1.539, 5.442, -3.848], [0.0, 4.354, -3.848], [1.539, 5.442, -3.848], [-1.539, 6.531, -2.309], [0.0, 7.619, -2.309], [-1.539, 2.177, -2.309], [0.0, 3.265, -2.309], [-3.079, 4.354, -0.77], [-1.539, 5.442, -0.77], [0.0, 4.354, -0.77], [1.539, 5.442, -0.77], [-1.539, 6.531, 0.77], [0.0, 7.619, 0.77], [-1.539, 2.177, 0.77], [0.0, 3.265, 0.77], [-3.079, 4.354, 2.309], [-1.539, 5.442, 2.309], [0.0, 4.354, 2.309], [1.539, 5.442, 2.309], [-1.539, 6.531, 3.848], [0.0, 7.619, 3.848], [-1.539, 2.177, 3.848], [0.0, 3.265, 3.848], [-3.079, 4.354, 5.395], [-1.539, 5.441, 5.38], [0.0, 4.354, 5.395], [1.539, 5.44, 5.379], [-1.54, 2.17, 6.926], [1.539, 2.17, 6.926], [-0.0, 3.245, 6.939], [-0.001, 7.599, 6.939], [-1.538, 5.422, 8.39], [1.541, 5.422, 8.39], [0.001, 4.319, 8.511], [0.001, 8.672, 8.511], [-1.536, 5.799, 10.423], [1.543, 5.799, 10.423], [0.002, 7.921, 10.893], [0.002, 3.567, 10.893], [0.0, 1.418, 13.015], [0.0, 5.772, 13.015], [-1.536, 3.607, 12.979], [1.543, 3.607, 12.979], [0.002, 7.975, 15.294], [0.002, 3.621, 15.294], [-1.536, 5.796, 15.282], [1.543, 5.796, 15.282], [0.003, 5.801, 17.566], [0.003, 1.448, 17.566], [-1.535, 3.623, 17.586], [1.544, 3.623, 17.586]]}, "structure_relaxed_in_r2scan": {"lattice_angstrom": [[3.079, 4.354, 0.0], [-3.079, 4.354, 0.0], [1.538, 0.513, 32.902]], "species": ["Ta", "Ta", "Ru", "Ru", "Ru", "Ru", "Ta", "Ta", "Si", "Si", "C", "C", "C", "C", "Si", "Si", "Si", "C", "Si", "C", "Si", "C", "Si", "C", "Si", "C", "Si", "C", "Si", "C", "Si", "C", "Si", "C", "Si", "C", "Si", "C", "Si", "C", "Si", "C", "Si", "C", "Si", "C", "Si", "C", "Si", "Si", "C", "C", "C", "C", "Si", "Si", "Ta", "Ta", "Ru", "Ru", "Ru", "Ru", "Ta", "Ta", "Ru", "Ru", "Ta", "Ta", "Ru", "Ru", "Ta", "Ta"], "cartesian_positions_angstrom": [[-0.0, 1.399, -12.948], [-0.0, 5.752, -12.948], [-1.54, 3.571, -13.003], [1.539, 3.571, -13.003], [1.539, 5.692, -10.864], [-1.539, 5.692, -10.864], [-0.0, 3.572, -10.41], [-0.0, 7.926, -10.409], [1.539, 6.508, -8.481], [-1.54, 6.508, -8.481], [-0.0, 3.244, -8.377], [-0.0, 7.598, -8.377], [1.539, 5.415, -6.936], [-1.539, 5.415, -6.936], [-0.0, 4.345, -6.916], [-0.0, -0.008, -6.917], [-1.54, 6.531, -5.397], [-0.0, 7.616, -5.375], [-1.539, 2.178, -5.397], [-0.0, 3.262, -5.375], [-3.079, 4.354, -3.848], [-1.539, 5.442, -3.848], [0.0, 4.354, -3.848], [1.539, 5.442, -3.848], [-1.539, 6.531, -2.309], [0.0, 7.619, -2.309], [-1.539, 2.177, -2.309], [0.0, 3.265, -2.309], [-3.079, 4.354, -0.77], [-1.539, 5.442, -0.77], [0.0, 4.354, -0.77], [1.539, 5.442, -0.77], [-1.539, 6.531, 0.77], [0.0, 7.619, 0.77], [-1.539, 2.177, 0.77], [0.0, 3.265, 0.77], [-3.079, 4.354, 2.309], [-1.539, 5.442, 2.309], [0.0, 4.354, 2.309], [1.539, 5.442, 2.309], [-1.539, 6.531, 3.848], [0.0, 7.619, 3.848], [-1.539, 2.177, 3.848], [0.0, 3.265, 3.848], [-3.079, 4.355, 5.396], [-1.539, 5.44, 5.375], [0.0, 4.355, 5.397], [1.539, 5.441, 5.375], [-1.539, 2.166, 6.917], [1.539, 2.166, 6.917], [-0.0, 3.236, 6.936], [0.0, 7.589, 6.936], [-1.539, 5.42, 8.378], [1.539, 5.42, 8.378], [0.0, 4.331, 8.48], [0.0, 8.685, 8.48], [-1.539, 5.744, 10.411], [1.54, 5.744, 10.411], [0.0, 7.863, 10.862], [0.0, 3.51, 10.862], [-0.0, 1.391, 13.002], [-0.0, 5.745, 13.002], [-1.539, 3.58, 12.95], [1.54, 3.58, 12.95], [0.0, 7.949, 15.158], [0.0, 3.596, 15.158], [-1.539, 5.802, 15.346], [1.54, 5.802, 15.346], [-0.002, 6.241, 17.743], [-0.002, 1.887, 17.743], [-1.541, 4.031, 17.559], [1.538, 4.031, 17.559]]}}], "notes_on_the_results": {"notes": ["the learned potential has this contact's own cell up to 4% from r²SCAN's, so its choice of cells, and the strain energy that the interface energy rests on, are less sure"]}, "run_times": ["structure search with the learned potential PET-MAD, 3 runs (72 to 150 atoms): 316 to 780 s each on 16 vCPUs (AMD EPYC).", "r²SCAN relaxation in our DFT code (72 atoms): 261 s on 16 vCPUs (Intel Xeon).", "r²SCAN single point in our DFT code (72 atoms): 190 s on 16 vCPUs (Intel Xeon)."]}